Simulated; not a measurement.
{"formula": "LiTeO2Br", "space_group": "P2_1/m", "property": "effective masses", "method": {"name": "r²SCAN+rVV10 without spin–orbit coupling or phonons, as the bare bands' conductivity masses, averaged over each edge's carriers at 300 K", "program": "The DFT code and BoltzTraP2 26.3.1", "known_error": "In our tests against HSE06 with spin–orbit coupling, r²SCAN's mean masses were 8% off for the electrons of 12 semiconductors and 13% off for the holes of nine, which were mostly too light."}, "notes": ["The layers lie in the bc plane.", "A carrier's mass is the harmonic mean over directions.", "The distance to the next band is the least at one k-point, among the states within 0.1 eV of the edge.", "Spin–orbit coupling on its heavy atoms can change the masses markedly.", "Coordinates of k are in the reciprocal axes of the conventional cell.", "The remaining notes are on the crystal's structure and ground state.", "The gap in r²SCAN+rVV10 is typically 20 to 30% too narrow, by our tests."], "values": {"electron_mass_mₑ": 1.1, "electron_masses_by_direction_mₑ": {"along b": 0.41, "at 4° from [10−1]": 3.3, "at 13° from [101]": 7.4}, "electron_mass_within_layers_mₑ": 0.75, "electron_density_of_states_mass_mₑ": 4.8, "effective_density_of_conduction_states_at_300_K_per_cm3": 2.6e+20, "conduction_bottom_at": "near k = (0.21, 0.32, 0.36)", "distance_to_the_next_conduction_band_eV": 0.85, "hole_mass_mₑ": 1.2, "hole_masses_by_direction_mₑ": {"along b": 0.89, "at 14° from c": 0.96, "at 14° from the normal to the bc plane": 2.5}, "hole_mass_within_layers_mₑ": 0.94, "hole_density_of_states_mass_mₑ": 1.2, "effective_density_of_valence_states_at_300_K_per_cm3": 3.5e+19, "valence_top_at": "zone-boundary point k = (0.5, 0, −0.5)", "distance_to_the_next_valence_band_eV": 0.73}, "structure": {"cell": {"a": 6.041, "b": 3.99, "c": 7.105, "beta": 95.04}, "sites": [["Li", "2e", 0.1032, 0.25, 0.4013], ["Te", "2e", 0.1795, 0.25, 0.8847], ["Br", "2e", 0.5067, 0.25, 0.2877], ["O", "2e", 0.0046, 0.25, 0.6578], ["O", "2e", 0.9351, 0.25, 0.0715]], "relaxed_in": "r²SCAN+rVV10", "starting_structure": "a calculated one from the Alexandria database"}, "ground_state": {"method": "r²SCAN+rVV10", "program": "dft", "energy_above_hull_meV_per_atom": 0, "magnetic_order": "none"}, "run_times": {"this_property": ["r²SCAN+rVV10 single point with band energies, 5 runs (10 atoms, 60 k-points): from 5 s (bands at 88 k-points) to 13 s (bands at 320 k-points) on 16 vCPUs (Intel Xeon), summing to 40 s.", "r²SCAN+rVV10 single point with band energies (10 atoms, 60 k-points, bands at 1 k-point): 8 s on 4 vCPUs (Intel Xeon).", "BoltzTraP2, band interpolation and Boltzmann transport (10 atoms, 4 bands, 591 irreducible k-points): 8 s on 4 vCPUs (AMD EPYC).", "Together these used 12 vCPU-minutes."]}}